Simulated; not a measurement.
{"formula": "DyHIBr", "space_group": "R3m", "property": "effective masses", "method": {"name": "r²SCAN+rVV10 without spin–orbit coupling or phonons, as the bare bands' conductivity masses, averaged over each edge's carriers at 300 K", "program": "Our DFT code and BoltzTraP2 26.3.1", "known_error": "We have no test with 4f electrons in the core, and in our tests against HSE06 with spin–orbit coupling, r²SCAN's mean masses were 8% off for the electrons of 12 semiconductors and 13% off for the holes of nine, which were mostly too light."}, "notes": ["A carrier's mass is the harmonic mean over directions.", "The distance to the next band is the least at one k-point, among the states within 0.1 eV of the edge.", "Spin–orbit coupling on its heavy atoms can change the masses markedly.", "Real 4f levels, which are left out, can lie within the gap, and then take the place of a band edge.", "Coordinates of k are in the reciprocal axes of the conventional cell.", "The remaining notes are on the crystal's structure and ground state.", "Dy is calculated as trivalent, with its 4f electrons held in the core, so their moment and levels are left out. Its PAW file is pslibrary's, regenerated with an added f projector that was set by agreement with VASP.", "The gap in r²SCAN+rVV10 is usually too narrow, but the 4f levels that are left out, above all Pr's and Tb's, can really lie inside a wide gap, and make the real one narrower still.", "With spin–orbit coupling a gap in r²SCAN+rVV10 is usually too narrow, so it needn't be nearer the real one than the gap without.", "The ground state's values with spin–orbit coupling are our DFT code's without it, plus the changes that VASP finds in r²SCAN, since our DFT code can't add it with our PAW files that hold 4f electrons in the core."], "caution": "The crystal's structure or ground state is in some doubt; see the notes after the results.", "values": {"electron_mass_mₑ": 0.94, "electron_masses_by_direction_mₑ": {"in the ab plane": 1.3, "along c": 0.61}, "electron_density_of_states_mass_mₑ": 4.4, "effective_density_of_conduction_states_at_300_K_per_cm3": 2.3e+20, "conduction_bottom_at": "near k = (0.12, 0.12, 0)", "distance_to_the_next_conduction_band_eV": 0.43, "hole_mass_mₑ": 0.98, "hole_masses_by_direction_mₑ": {"in the ab plane": 0.85, "along c": 1.4}, "hole_density_of_states_mass_mₑ": 2.3, "effective_density_of_valence_states_at_300_K_per_cm3": 8.5e+19, "valence_top_at": "near k = (0.03, 0.03, 1.5)", "distance_to_the_next_valence_band_eV": 0.05}, "structure": {"cell": {"a": 3.889, "c": 22.067}, "sites": [["Dy", "3a", 0, 0, 0], ["H", "3a", 0, 0, 0.3347], ["I", "3a", 0, 0, 0.7634], ["Br", "3a", 0, 0, 0.5819]], "relaxed_in": "r²SCAN+rVV10", "starting_structure": "a calculated one from the Alexandria database"}, "ground_state": {"method": "r²SCAN+rVV10", "program": "our DFT code", "energy_above_hull_meV_per_atom": 7, "magnetic_order_without_4f_moments": "none"}, "notes_on_the_results": {"notes": ["The remaining notes are on the crystal's structure and ground state.", "The ground state's band edges weren't searched for again with spin–orbit coupling, so its gap with that may be too wide."]}, "run_times": {"this_property": ["Our DFT code, r²SCAN+rVV10 single point with band energies, 7 runs (4 atoms, 100 k-points): from 6 s (bands at 1 k-point) to 20 s (bands at 320 k-points) on 4 vCPUs (Intel Xeon), summing to 94 s.", "BoltzTraP2, band interpolation and Boltzmann transport (4 atoms, 6 bands, 565 irreducible k-points): 41 s on 4 vCPUs (AMD EPYC).", "Together these used 9.0 vCPU-minutes."]}}